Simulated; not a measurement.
{"formula": "Cu6SnWSe8", "space_group": "F-43m", "property": "point defect", "of": {"defect": "W vacancy"}, "method": {"name": "DD-RSH-CAM supercell at one k-point, with the atoms held where r²SCAN left them after a search in PBEsol, and corrected for its size", "program": "VASP 6.6.1, with our DFT code for the band gap and the permittivities, and pydefect 0.10.1 for the correction"}, "notes": ["Those differ slightly, which adds to the error of any difference between the runs, and can by itself fail a check.", "Charges from +2 to −6 were calculated, in a supercell of 64 atoms whose images lie 11.3 Å apart. There, at one mean-value k-point, away from Γ, VASP relaxed 48 defect structures with PBEsol, and then, with r²SCAN, the best at each charge that the defect held. A relaxation stops, often at its first step in the second functional, once it is predicted to gain under 4 meV more in the first or 8 meV in the second, and that gain is counted. One that runs out of steps may have up to 50 meV left. The size correction (after Kumagai and Oba) uses a static permittivity of 9.5, from our DFT code's perturbation theory with r²SCAN. That functional gives this crystal a direct gap of only 0.38 eV, so the permittivity is a rough one, from a coarse k-mesh that avoids the points of high symmetry.", "The remaining notes are on the crystal's structure and ground state.", "r²SCAN puts Cu's and Ag's filled d levels too high, so such a compound's gap is typically 0.6 to 1.1 eV too narrow, and can close."], "caution": "Some of these results are doubtful; see the notes after them.", "structure": {"cell": {"a": 11.293}, "sites": [["Cu", "24f", 0.2468, 0, 0], ["Sn", "4c", 0.25, 0.25, 0.25], ["W", "4a", 0, 0, 0], ["Se", "16e", 0.3816, 0.3816, 0.3816], ["Se", "16e", 0.8775, 0.8775, 0.8775]], "relaxed_in": "r²SCAN", "starting_structure": "a calculated one from the Open Quantum Materials Database"}, "values": {"host_band_gap_eV": 1.45, "stable_charges": null, "transition_levels": null}, "ground_state": {"method": "r²SCAN", "program": "our DFT code", "energy_above_hull_meV_per_atom": 0, "magnetic_order": "none"}, "notes_on_the_results": {"notes": ["VASP then ran DD-RSH-CAM on five of the defect's structures and on the perfect cell, with the atoms held. Those are the states that were stable in r²SCAN or might become so, and the hybrid hasn't tested any other charge. The valence-band top is the perfect cell's highest level, moved by r²SCAN's step from its k-point to the true top, and the gap of 1.5 eV is DD-RSH-CAM's by our DFT code. These values leave out spin–orbit coupling, which narrows the ground state's gap by 0.03 eV. DD-RSH-CAM's share of exact exchange falls from 100% at short range to 11% at long range, which is the inverse of the crystal's electronic permittivity, and is half way between at 0.4 Å. Where a band edge is made of d levels whose shell isn't full, DD-RSH-CAM's gap can be far too wide: by 1 to 3 eV in the monoxides from MnO to NiO (Liu et al., 2020, J. Phys.: Condens. Matter 32, 015502). In our tests it is 0.7 eV too wide in TiO₂, whose shell is empty, and in LiCoO₂, whose cobalt has no moment, it is 6.5 eV where HSE06 gives 4.2. In our tests DD-RSH-CAM gives Cu₂O its measured gap, but makes those of CuCl, CuBr and CuI 0.5 to 0.8 eV too wide.", "A charge of +1 isn't counted, since its last carriers may belong to the host, and stay near the defect only in so small a cell. But it may be a real state of the defect.", "As the Fermi level rises through the gap, the defect's charge seems to go from +1 to −1. (+1/−1) isn't settled: at a charge of 0, a further electron may well be held like the one before it, but this method can't show by how much. Whatever that state's energy, the charges +1 and −1 cross 0.80 eV above the valence-band top and 0.65 eV below the conduction-band bottom, so the donor level is at least that deep. The charge of −1 may not be stable at all, since the state at a charge of 0 may lie lower.", "Counting from the valence-band top, the study from r²SCAN's energies, in HSE06's gap of 1.1 eV, has (0/−1) at 0.88 eV. That puts (0/−1) 0.18 eV below HSE06's conduction-band bottom.", "At a charge of −1, with one unpaired electron and 92% of the atoms' spin on five Cu, its 4 nearest Se (at first 2.40 Å away) move about 0.05 Å inwards, and its 6 nearest Cu (at first 2.79 Å away) move about 0.1 Å inwards. At a charge of +1, with one unpaired electron and 86% of the atoms' spin on six Cu, its 4 nearest Se (at first 2.40 Å away) move about 0.1 Å inwards, and its 6 nearest Cu (at first 2.79 Å away) move about 0.1 Å inwards.", "At a charge of −1, DD-RSH-CAM leaves a force of 1.7 eV/Å, net of any in the perfect cell, on an atom, so that state might gain up to some tenths of an eV by relaxing.", "At a charge of −4 or above, the vacancy's holes can bond the anions around it in many ways. So further starting structures brought those anions together, or moved one towards the empty site. The most promising new structures, if any, were also relaxed in r²SCAN, and count where it finds them clearly lower. A still lower one isn't ruled out. At a charge of +1 and −1 the host's own atoms have taken moments in the hybrid, which the runs without spin lack. That can make it far too stable, so these levels and energies can't be trusted.", "These further numbers aren't settled. By DD-RSH-CAM's own states, at +1, 0, −1, −2 and −3, (+1/0) lies 1.36 eV inside the conduction band.", "The remaining notes are on the crystal's structure and ground state.", "The ground state's band edges weren't searched for again with spin–orbit coupling, so its gap with that may be too wide."], "on_the_method": {"known_error": "This sort of defect wasn't checked systematically, but donors' levels deeper than 0.1 eV were 0.4 eV from measured ones on average, and anion vacancies' 0.2 eV."}}, "run_times": {"this_property": ["Our DFT code, r²SCAN DFPT permittivity and Born charges with their ground state (16 atoms, 5×5×5 k-mesh, further k-points of its own for the field's response): 83 s on 16 vCPUs (AMD EPYC).", "Our DFT code, RPA@r²SCAN dielectric matrix at one q-point with its ground state (16 atoms, 1 k-point, 1,502 empty bands, 150 eV screening cutoff): 34 s on 16 vCPUs (AMD EPYC).", "Our DFT code, DD-RSH-CAM single point (16 atoms, 4×4×4 k-mesh): 2.2 min on 16 vCPUs (AMD EPYC).", "Our DFT code, r²SCAN single point (16 atoms, 3×3×3 k-mesh): 7 s on 4 vCPUs (AMD EPYC).", "Our DFT code, HSE06 single point (16 atoms, 4×4×4 k-mesh): 77 s on 16 vCPUs (AMD EPYC).", "Our DFT code, r²SCAN single point with band energies (16 atoms, 4×4×4 k-mesh, bands at 4 k-points): 15 s on 4 vCPUs (AMD EPYC).", "Our DFT code, r²SCAN DFPT permittivity and Born charges with their ground state (16 atoms, 3×3×3 k-mesh): 2.1 min on 16 vCPUs (AMD EPYC).", "Our DFT code, r²SCAN DFPT Γ-point phonons with their ground state (16 atoms, 3×3×3 k-mesh): 19 min on 16 vCPUs (AMD EPYC).", "pydefect, finite-size charge corrections, 69 runs: 2 to 4 s each on 4 vCPUs (AMD EPYC), summing to 3.0 min.", "Its runs, timed or not, include those on the perfect crystal, and the semilocal search for the defect's structures."]}}